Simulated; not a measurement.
{"formula": "Na2AgRhBr6", "space_group": "R3", "property": "orbital make-up of the electronic states", "method": {"name": "r²SCAN+rVV10, with Löwdin's projections of the states", "program": "our DFT code", "known_error": "In our tests on 61 crystals, our DFT code and VASP agreed within 0.05 eV on a centre and 1 point on a share nine times in ten, but another choice of orbitals often changes a share by 10 to 60% of itself, and typically moves a centre by 0.1 eV, or by 0.3 for an early metal's d and 0.7 for a metal's p."}, "notes": ["Our DFT code projects the states on free atoms' orbitals, made orthogonal by Löwdin's method, and our own script averages over energy, so counts and shares are approximate.", "A shell's centre is the mean energy of the middle 80% of its filled states, over all its element's atoms, and its marks are the means around their 10% and 90% points. Its count includes its share of the bonds, so a formally empty shell has one too.", "Energies are from the valence-band top, and states are counted down to −12 eV, or −17 for Br 4p. A shell may have gaps between its marks, so its centre is a mean and needn't be a level. Weight in a distant band can pull a mark far out, and the centre too.", "The shares of the highest filled and the lowest empty state are means over any states that are degenerate with them. Those within 0.3 eV can differ, since a flatter band nearby can outweigh that state.", "The rest of the states lies in shells that aren't named, such as most elements' outer s, or in no orbital, as between the atoms. Most metals' empty p shells aren't projected on, so their neighbours' counts and shares take in part of that weight.", "These states are calculated without spin–orbit coupling, which would split Br 4p.", "The remaining notes are on the crystal's structure and ground state.", "r²SCAN+rVV10 puts Cu's and Ag's filled d levels too high, so such a compound's gap is typically 1 to 2 eV too narrow, and can close."], "structure": {"cell": {"a": 7.05, "c": 18.04}, "sites": [["Na", "3a", 0, 0, 0], ["Na", "3a", 0, 0, 0.487], ["Ag", "3a", 0, 0, 0.1982], ["Rh", "3a", 0, 0, 0.691], ["Br", "9b", 0.0212, 0.3979, 0.437], ["Br", "9b", 0.0612, 0.6968, 0.2761]], "relaxed_in": "r²SCAN+rVV10", "starting_structure": "a calculated one from the Alexandria database"}, "values": {"filled_shells": {"Ag 4d": {"electrons_per_atom": 9.9, "centre_eV": -2.51, "lower_mark_eV": -3.8, "upper_mark_eV": -0.9}, "Rh 4d": {"electrons_per_atom": 7.8, "centre_eV": -1.84, "lower_mark_eV": -4.1, "upper_mark_eV": -0.2}, "Br 4p": {"electrons_per_atom": 5.4, "centre_eV": -2.23, "lower_mark_eV": -4.1, "upper_mark_eV": -0.5}}, "shares_within_0.3_eV_of_the_valence_band_top_percent": {"Br 4p": 47, "Rh 4d": 43, "Ag 4d": 8, "the rest": 1}, "shares_within_0.3_eV_of_the_conduction_band_bottom_percent": {"Rh 4d": 47, "Br 4p": 38, "Ag 4d": 1, "the rest": 13}, "shares_of_the_highest_filled_state_percent": {"Rh 4d": 52, "Br 4p": 44, "Ag 4d": 3, "the rest": 1}, "shares_of_the_lowest_empty_state_percent": {"Rh 4d": 47, "Br 4p": 35, "Ag 4d": 1, "the rest": 17}}, "ground_state": {"method": "r²SCAN+rVV10", "program": "our DFT code", "energy_above_hull_meV_per_atom": 53, "magnetic_order": "none"}, "run_times": {"this_property": ["Our DFT code, r²SCAN+rVV10 single point with density of states (10 atoms, 5×5×5 k-mesh, 10×10×10 k-mesh for the density of states): 38 s on 16 vCPUs (Intel Xeon)."]}}